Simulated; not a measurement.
{"formula": "CaRh3ZnSi", "space_group": "P-6m2", "property": "electric field gradients and quadrupole couplings", "method": {"name": "r²SCAN", "program": "dft", "known_error": "In our tests on 74 crystals, 83 quadrupole couplings of various elements lay typically 10% from the measured ones, and within 25% four times in five, though small ones can be far off."}, "notes": ["The gradients are for atoms at rest. Vzz is the tensor's principal value of largest size. A coupling is the size of eQVzz/h, for the isotope's tabulated quadrupole moment Q (Stone, IAEA, INDC(NDS)-0833, 2021)."], "caution": "Some of these results are doubtful; see the notes after them.", "values": {"sites": {"Ca": {"Vzz_1e21_V_per_m2": 1.51, "asymmetry": 0.0, "isotope": "43Ca", "quadrupole_coupling_size_MHz": 1.49, "highest_NQR_line_MHz": 0.319}, "Rh": {"Vzz_1e21_V_per_m2": 7.16, "asymmetry": 0.92}, "Zn": {"Vzz_1e21_V_per_m2": -5.04, "asymmetry": 0.0, "Vzz_axis": "along c", "isotope": "67Zn", "quadrupole_coupling_size_MHz": 14.9, "highest_NQR_line_MHz": 4.46}, "Si": {"Vzz_1e21_V_per_m2": -3.58, "asymmetry": 0.0}}}, "structure": {"cell": {"a": 5.644, "c": 3.599}, "sites": [["Ca", "1a", 0, 0, 0], ["Rh", "3k", 0.5048, 0.4952, 0.5], ["Zn", "1c", "1/3", "2/3", 0], ["Si", "1e", "2/3", "1/3", 0]], "relaxed_in": "r²SCAN", "starting_structure": "a calculated one from the Open Quantum Materials Database"}, "ground_state": {"method": "r²SCAN", "program": "dft", "energy_above_hull_meV_per_atom": 51, "magnetic_order": "none"}, "notes_on_the_results": {"notes": ["At Ca, Rh and Si, a coarser mesh of k-points may change the gradient by up to a quarter, or by 0.04 × 10²¹ V/m² where it is small.", "Where the asymmetry is near 1, Vzz's sign and axis say little."]}, "run_times": {"this_property": ["r²SCAN single point with electric field gradients (6 atoms, 5,175 k-points): 8 s on 16 vCPUs (AMD EPYC).", "r²SCAN single point with electric field gradients (6 atoms, 2,178 k-points): 43 s on 4 vCPUs (Intel Xeon).", "Together these used 5.0 vCPU-minutes."]}}